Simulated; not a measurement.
{"formula": "Mg4ZnO5", "space_group": "C2/m", "property": "point defect", "of": {"defect": "Al on Mg's site", "site": ["Mg", "4i", 0.2017, 0, 0.7996]}, "method": {"name": "DD-RSH-CAM supercell at one k-point, with the atoms held where r²SCAN left them after a search in PBEsol, and corrected for its size", "program": "VASP 6.6.1, with our DFT code for the band gap and the permittivities, and pydefect 0.10.1 for the correction", "known_error": "Seventeen donors' levels were 0.19 eV from measured ones on average, but the six deeper than 0.1 eV were 0.4 off and the worst 1.7."}, "notes": ["Charges from +1 to −1 were calculated, in a supercell of 100 atoms whose images lie 9.9 Å apart. There, at one mean-value k-point, away from Γ, VASP relaxed twelve defect structures with PBEsol, and then, with r²SCAN, the best at each charge that the defect held. A relaxation stops, often at its first step in the second functional, once it is predicted to gain under 4 meV more in the first or 8 meV in the second, and that gain is counted. One that runs out of steps may have up to 50 meV left. The size correction (after Kumagai and Oba) uses a static permittivity of 11.5 to 12.3 by axis. Of two sites it is on the one that is lowest at a charge of +1, by 0.04 eV in PBEsol. Its other charges were started only there, and on another site its levels may differ.", "Only the nearest neighbours are listed, so longer bonds may be left out.", "The remaining notes are on the crystal's structure and ground state.", "The gap in r²SCAN is typically 20 to 30% too narrow, by our tests."], "caution": "Some of these results are doubtful; see the notes after them.", "structure": {"cell": {"a": 9.89, "b": 2.984, "c": 7.304, "beta": 119.53}, "sites": [["Mg", "4i", 0.2017, 0, 0.7996], ["Mg", "4i", 0.4016, 0, 0.602], ["Zn", "2a", 0, 0, 0], ["O", "2c", 0, 0, 0.5], ["O", "4i", 0.2013, 0, 0.303], ["O", "4i", 0.3974, 0, 0.1022]], "relaxed_in": "r²SCAN", "starting_structure": "a calculated one from the Alexandria database"}, "values": {"host_band_gap_eV": 7.3, "stable_charges": [1, 0], "transition_levels": [{"charges": "+1/0", "above_valence_band_eV": 7.26, "below_conduction_band_eV": 0.04, "kind": "shallow donor"}]}, "ground_state": {"method": "r²SCAN", "program": "our DFT code", "energy_above_hull_meV_per_atom": 18, "magnetic_order": "none"}, "notes_on_the_results": {"notes": ["VASP then ran DD-RSH-CAM on two of the defect's structures and on the perfect cell, with the atoms held. Those are the states that were stable in r²SCAN or might become so, and the hybrid hasn't tested any other charge. The valence-band top is the perfect cell's highest level, moved by r²SCAN's step from its k-point to the true top, and the gap of 7.3 eV is DD-RSH-CAM's by our DFT code. DD-RSH-CAM's share of exact exchange falls from 100% at short range to 30% at long range, which is the inverse of the crystal's electronic permittivity, and is half way between at 0.3 Å.", "As the Fermi level rises through the gap, the defect's charge goes from +1 to 0. (+1/0) is shallow: no deeper state of its electron was found, and a hydrogen-like model with a calculated band mass of 0.35 free-electron masses binds it by roughly 0.035 eV. No negative state was found to be stable in the gap.", "Counting from the valence-band top, the study from r²SCAN's energies, in HSE06's gap of 5.4 eV, has (+1/0) shallow, about 0.035 eV from the conduction-band bottom by a hydrogen-like model.", "At a charge of +1, it has 6 O at 1.94 to 1.99 Å, where Mg had 6 O at 2.10 Å.", "In DD-RSH-CAM some of the charge is in a band at a charge of 0, so that state is left out.", "At a charge of −1 the extra electrons spread widely from each of the search's usual starting structures that settled in PBEsol, whose conduction band lies too low. So four distorted starting structures were relaxed again at a k-point where that band lies 1.10 eV higher. The lowest structure that kept those electrons localised was relaxed in r²SCAN at the usual k-point, but gave no such state there. A DX centre isn't ruled out.", "These further numbers aren't settled. A state at a charge of 0 isn't counted, since some of the charge is in a band. If it is counted, then by DD-RSH-CAM's own states, at +1 and 0, (+1/0) lies 0.20 eV below the conduction-band bottom. The energy of so spread an electron depends on the cell. At its one k-point, the perfect crystal's lowest empty level lies 0.59 eV above the conduction-band bottom, and the electron gains up to 0.55 eV by exchange with itself.", "A shallow level's depth isn't the hybrid's own, since the model takes its mass and permittivity from the study in r²SCAN. In our tests on nine oxides of Zn, Cd or main-group metals, DD-RSH-CAM's gap was always wider than the measured one, by 0.7 eV on average. So this gap may be too wide, and levels may lie nearer one edge or both than is given."]}, "run_times": {"this_property": ["Our DFT code, r²SCAN DFPT permittivity and Born charges with their ground state (10 atoms, 108 k-points, further k-points of its own for the field's response): 9 s on 16 vCPUs (AMD EPYC).", "Our DFT code, RPA@r²SCAN dielectric matrix at one q-point with its ground state (10 atoms, 9 k-points, 842 empty bands, 150 eV screening cutoff): 15 s on 4 vCPUs (AMD EPYC).", "Our DFT code, DD-RSH-CAM single point (10 atoms, 81 k-points): 24 s on 16 vCPUs (AMD EPYC).", "Our DFT code, DD-RSH-CAM's screened stand-in single point with band energies (10 atoms, 81 k-points, bands at 4 k-points): 40 s on 16 vCPUs (AMD EPYC).", "Our DFT code, r²SCAN single point (10 atoms, 108 k-points): 5 s on 4 vCPUs (Intel Xeon 6975P-C).", "Our DFT code, HSE06 single point with band energies (10 atoms, 81 k-points, bands at 4 k-points): 25 s on 16 vCPUs (AMD EPYC).", "Our DFT code, r²SCAN single point with band energies (10 atoms, 225 k-points, bands at 4 k-points): 6 s on 4 vCPUs (AMD EPYC 9R45).", "Our DFT code, r²SCAN DFPT Γ-point phonons, permittivity and Born charges with their ground state (10 atoms, 108 k-points, further k-points of its own for the field's response): 68 s on 4 vCPUs (Intel Xeon Platinum 8488C).", "pydefect, finite-size charge corrections, 16 runs: 2 to 4 s each on 4 vCPUs (AMD EPYC), summing to 44 s.", "Its runs, timed or not, include those on the perfect crystal, and the semilocal search for the defect's structures."]}}